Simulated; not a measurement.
{"formula": "Tl2Sr3Cl8", "space_group": "C2/m", "property": "orbital make-up of the electronic states", "method": {"name": "r²SCAN+rVV10, with Löwdin's projections of the states", "program": "our DFT code", "known_error": "In our tests on 61 crystals, our DFT code and VASP agreed within 0.05 eV on a centre and 1 point on a share nine times in ten, but another choice of orbitals often changes a share by 10 to 60% of itself, and typically moves a centre by 0.1 eV, or by 0.3 for an early metal's d and 0.7 for a metal's p."}, "notes": ["Our DFT code projects the states on free atoms' orbitals, made orthogonal by Löwdin's method, and our own script averages over energy, so counts and shares are approximate.", "A shell's centre is the mean energy of the middle 80% of its filled states, over all its element's atoms, and its marks are the means around their 10% and 90% points. Its count includes its share of the bonds, so a formally empty shell has one too.", "Energies are from the valence-band top, and states are counted down to −17 eV. A shell may have gaps between its marks, so its centre is a mean and needn't be a level. Weight in a distant band can pull a mark far out, and the centre too.", "The shares of the highest filled and the lowest empty state are means over any states that are degenerate with them. Those within 0.3 eV can differ, since a flatter band nearby can outweigh that state.", "The rest of the states lies in shells that aren't named, such as most elements' outer s, or in no orbital, as between the atoms. Most metals' empty p shells aren't projected on, so their neighbours' counts and shares take in part of that weight.", "The empty d shell of Sr is projected on for the shares, and not for the counts.", "The d shell of Sr is wide enough to take in part of the neighbours' states, so its weight in the filled states can be too high.", "These states are calculated without spin–orbit coupling, which would split Tl 6p.", "The remaining notes are on the crystal's structure and ground state.", "Without spin–orbit coupling, the gap in r²SCAN+rVV10 of a halide of Tl or Pb is typically about 10% too narrow.", "With spin–orbit coupling a gap in r²SCAN+rVV10 is usually too narrow, so it needn't be nearer the real one than the gap without."], "values": {"filled_shells": {"Tl 6s": {"electrons_per_atom": 2.0, "centre_eV": -2.67, "lower_mark_eV": -3.9, "upper_mark_eV": -0.1}, "Tl 6p": {"electrons_per_atom": 0.7, "centre_eV": null, "lower_mark_eV": null, "upper_mark_eV": -1.4}, "Cl 3p": {"electrons_per_atom": 5.7, "centre_eV": -1.53, "lower_mark_eV": -2.4, "upper_mark_eV": -0.8}}, "shares_within_0.3_eV_of_the_valence_band_top_percent": {"Cl 3p": 64, "Tl 6s": 32, "Sr 4d": 3, "the rest": 2}, "shares_within_0.3_eV_of_the_conduction_band_bottom_percent": {"Tl 6p": 71, "Cl 3p": 3, "Sr 4d": 1, "the rest": 25}, "shares_of_the_highest_filled_state_percent": {"Cl 3p": 65, "Tl 6s": 32, "Sr 4d": 1, "the rest": 1}, "shares_of_the_lowest_empty_state_percent": {"Tl 6p": 70, "Cl 3p": 2, "Sr 4d": 1, "the rest": 27}}, "structure": {"cell": {"a": 15.133, "b": 8.696, "c": 7.401, "beta": 110.43}, "sites": [["Tl", "4i", 0.2757, 0, 0.8445], ["Sr", "2a", 0, 0, 0], ["Sr", "4h", 0, 0.2592, 0.5], ["Cl", "4i", 0.1042, 0, 0.413], ["Cl", "4i", 0.3841, 0, 0.5529], ["Cl", "8j", 0.113, 0.2257, 0.9005]], "relaxed_in": "r²SCAN+rVV10", "starting_structure": "a calculated one from the Alexandria database"}, "ground_state": {"method": "r²SCAN+rVV10", "program": "our DFT code", "energy_above_hull_meV_per_atom": 99, "magnetic_order": "none"}, "notes_on_the_results": {"notes": ["Part of Tl 6p lies far down, among the s bands, which pull its lower mark down to −13.9 eV, and can pull its centre too, which comes out at −4.19 eV, so neither is given as a value."]}, "run_times": {"this_property": ["Our DFT code, r²SCAN+rVV10 single point with density of states, 2 runs (13 atoms, 4×4×4 k-mesh, 8×8×8 k-mesh for the density of states): 32 to 56 s each on 16 vCPUs (Intel Xeon).", "Of these, the runs added for the analysis of the shells (methods run: r²SCAN+rVV10) used 8.5 vCPU-minutes.", "Of these, the runs added for the analysis of the band edges (methods run: r²SCAN+rVV10) used 15 vCPU-minutes.", "A calculation may also rest on runs that weren't added for it."]}}